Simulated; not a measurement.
{"step": "Si3H8* → SiH3SiH2SiH2* + H*", "covered_by": "Cl*, 10 in the cell, or 9.0 a nm²", "face": "CoSi₂(111)", "about": "Part of a network of reactions for the thermal atomic layer deposition of CoSi2 on itself. The slab was cut from the crystal at rev-vdW-DF2's lattice (a = 5.349 Å), and is 10.7 Å thick, with its lowest 50% of atoms held and Si outermost. In rev-vdW-DF2 it had the lowest surface energy of 18 endings of 9 low-index faces that aren't polar, each in its smallest cell, at chemical potentials midway between those of the film's equilibria with its two neighbouring solids. In rev-vdW-DF2's tests of this slab with Cl, CO and an adatom, a finer k-mesh than the energies' moved an energy of adsorption by up to 0.02 eV (1.6%), a wider cell (where the site was the same) by 0.01 eV (1.2%), and more held layers by 0.09 eV (7.5%), where the percentages are of those energies' mean size.", "method": "Plane-wave PAW DFT in our DFT code. rev-vdW-DF2 made the structures and vibrations, from starts that learned potentials proposed, and r²SCAN+rVV10, optB88-vdW and RPBE are single points on those structures. optB88-vdW is close kin to rev-vdW-DF2, so their agreement shows little. RPBE has no dispersion, so it binds large fragments too weakly, to the slab and to each other. A star marks what is adsorbed. Energies are electronic, with no zero-point energy unless they say so. PET-MAD ran with D3 dispersion. The slab is Co36Si72, with its lowest 54 atoms held, in a cell of 1.12 nm² by 30 Å, with a dipole correction. Its k-mesh is 2×2 shifted for structures and 3×3 shifted for energies, which are extrapolated from a Gaussian smearing of 0.2 eV. Each energy had a search for lower electronic states. rev-vdW-DF2's also tested for a magnet, and the other methods have spin only where it found one. In a bond or a structure the slab's atoms are marked (s) and the layer's (l), and z is from the slab's highest atom under the layer alone. Atoms count as bonded within 1.22 times the sum of their covalent radii plus 0.1 Å, and hollows of different stacking aren't told apart. Wavenumbers are with the slab held still, so by the reduced mass the stretch of a bond to one of its atoms is too low, by up to about half where that atom is much the lighter. The layer is held still too, so the stretch of a heavy atom's bond to one of its light atoms can be several times too low. The layer's copies are spectators, and whatever the equation names is added to them. Every structure has that same count, which stay whole on the slab but are arranged anew, and its energy is taken against the layer alone, as its own search arranged it, which needn't be the lowest way. What is added can squeeze the spectators into the rest of a small cell, which can cost more than on a wide face at this coverage. Only a metal atom that is added, bare or in a complex, may bond to spectators, and not if one of its ligands is their like. Any other bond to one counts as another species, and so as another step. Whether such a layer would form, or last at a process's temperature, isn't tested here. Each reactant and product is at its lowest found, in a cell of its own with the whole layer. But Si3H8* was sought by landing the free molecule, so a lower form may lie behind a barrier. A path may pass through such a form, and the values still count from the given one.", "the_layer_alone_in_rev-vdW-DF2": {"copies_by_their_bonds": {"Cl to 1 Si": 9, "Cl to 1 Co and 1 Si": 1}, "it_rebuilds_the_face": "It moves atoms of the slab by up to about 1.5 Å."}, "search": "The learned potential PET-MAD began 18 scans and 40 guesses with the bonds half made, tried tops in 144 further arrangements of the spectators, and refined the lowest. DFT tried 2 of its lowest paths, and a lower one may exist. Moves between sites, of the spectators too, are taken to be faster than the step.", "known_errors": ["Against 15 barriers of small molecules on Ru, Rh, Ir and NiAl, derived from measurements (three are those of functionals that match molecular beams, one of them RPBE), the mean absolute error was 0.41 eV (46% of the mean size) in rev-vdW-DF2, 0.50 (55%) in r²SCAN+rVV10, 0.35 (39%) in optB88-vdW and 0.16 (18%) in RPBE. On average rev-vdW-DF2 put the 7 from the gas 0.56 eV (77%) too low, the 5 splittings on the surface 0.29 eV (31%) too low and the 3 recombinations 0.28 eV (22%) too high. In rev-vdW-DF2, 29 differences between them of over 0.2 eV (0.87 on average) were 58% off, and 86% had the right sign. So rev-vdW-DF2 missed our pass mark (0.2 eV and 25%, with differences under 50% off and 85% right in sign). RPBE met it. Trends between faces are barely tested. No measured case had a halogen, a precursor or a large ligand, or was on Mo or a silicide.", "That check is of clean faces. Among spectators only two values were checked, water's binding among O on Ru and CO's barrier to burning among O on Rh (with 0.44 of a layer, against the measured 0.5), and the mean absolute error was 0.18 eV (20% of the mean size) in rev-vdW-DF2, 0.33 (37%) in r²SCAN+rVV10, 0.18 (21%) in optB88-vdW and 0.27 (30%) in RPBE. These are too few for a pass.", "A lower arrangement may exist. A fragment that is no step's reactant has seldom had such a start.", "Of 161 random states and tops on covered faces, a search twice as long from another seed found one lower by over 0.1 eV for 29 (18%), by 1.12 eV at most, and only a higher one for 25. It found one for 1 of the 2 that had none.", "In 14 random cases with no spin in the narrower cells, VASP's r²SCAN+rVV10 gave the saddles' heights over their two ends within 0.008 eV of this program's on average (1.0% of their mean size), and 0.04 eV at worst."], "outcome": "The top is a saddle that was converged on DFT's forces, with a negative curvature along its mode. DFT relaxations from its two sides gave the structures before and after it. Those could stop at 0.05 eV/Å, so either may be a shelf and no true minimum.", "top_above_the_reactants_eV": {"covered": {"rev-vdW-DF2": 1.98, "r²SCAN+rVV10": 2.07, "optB88-vdW": 2.11, "RPBE": 3.01, "range": "1.03 eV, 45% of their mean size (0.13 eV without RPBE)"}, "clean": {"rev-vdW-DF2": 0.32, "r²SCAN+rVV10": 0.22, "optB88-vdW": 0.37, "RPBE": 0.37}}, "top_above_the_free_molecule_eV": {"covered": {"rev-vdW-DF2": 1.61, "r²SCAN+rVV10": 1.71, "optB88-vdW": 1.59, "RPBE": 3.22, "range": "1.63 eV, 80% of their mean size (0.12 eV without RPBE)", "signs": "agree"}, "clean": {"rev-vdW-DF2": -0.2, "r²SCAN+rVV10": -0.28, "optB88-vdW": -0.26, "RPBE": 0.66}}, "top_above_the_products_eV": {"covered": {"rev-vdW-DF2": 1.54, "r²SCAN+rVV10": 1.63, "optB88-vdW": 1.55, "RPBE": 1.3, "range": "0.33 eV, 22% of their mean size (0.09 eV without RPBE)"}, "clean": {"rev-vdW-DF2": 1.35, "r²SCAN+rVV10": 1.53, "optB88-vdW": 1.21, "RPBE": 1.21}}, "reaction_energy_eV": {"covered": {"rev-vdW-DF2": 0.44, "r²SCAN+rVV10": 0.44, "optB88-vdW": 0.56, "RPBE": 1.71, "range": "1.27 eV, 161% of their mean size (0.12 eV without RPBE)", "signs": "agree"}, "clean": {"rev-vdW-DF2": -1.03, "r²SCAN+rVV10": -1.3, "optB88-vdW": -0.84, "RPBE": -0.84}}, "rates": {"about": "By transition-state theory, at kT/h over the highest in free energy of the top and the two sides, with no tunnelling, diffusion or count of equivalent paths. Where two fragments meet, a constant is per site, and is to be multiplied by both coverages. The adsorbate's atoms vibrate harmonically on a rigid slab, with imaginary modes and those under 50 cm⁻¹ raised to that, which understates the entropy of what is loosely bound. They leave out the layer's own vibrations and the entropy of its arrangements.", "°C": [200, 300, 400], "forward": {"rev-vdW-DF2_zero_point_change_to_the_top_eV": -0.06, "rev-vdW-DF2_prefactor_over_the_top_at_300_°C_per_s": "4.1e+11", "log10_rate_constant_per_s": {"rev-vdW-DF2": [-8.9, -5.3, -2.7], "r²SCAN+rVV10": [-9.8, -6.0, -3.4], "optB88-vdW": [-10.2, -6.4, -3.7], "RPBE": [-19.8, -14.3, -10.4], "range": [10.9, 9.0, 7.7], "range_without_RPBE": [1.3, 1.1, 1.0]}}, "backward": {"rev-vdW-DF2_zero_point_change_to_the_top_eV": -0.09, "rev-vdW-DF2_prefactor_over_the_top_at_300_°C_per_s": "4.9e+13", "log10_rate_constant_per_s": {"rev-vdW-DF2": [-1.8, 1.0, 2.9], "r²SCAN+rVV10": [-2.8, 0.2, 2.3], "optB88-vdW": [-1.9, 0.9, 2.9], "RPBE": [0.8, 3.1, 4.8], "range": [3.6, 2.9, 2.5], "range_without_RPBE": [1.0, 0.8, 0.6]}}, "from_the_gas": {"about": "Of an ideal gas that is trapped at every collision, and then either leaves or takes this step, on 15 sites a nm². It assumes a free way to where the path begins, which may be a ready hole in the layer, so the real chance may be orders of magnitude lower.", "collisions_per_site_and_s_at_10_Pa": [8400.0, 7600.0, 7000.0], "log10_chance_per_collision_if_the_way_in_is_free": {"rev-vdW-DF2": [-21.7, -18.6, -16.4], "r²SCAN+rVV10": [-22.7, -19.5, -17.1], "optB88-vdW": [-21.5, -18.4, -16.2], "RPBE": [-38.9, -32.8, -28.5], "range": [17.4, 14.4, 12.3], "range_without_RPBE": [1.2, 1.1, 0.9]}}}, "in_rev-vdW-DF2": {"apart": {"Si3H8*": "it lies clear of the slab", "H*": "H to 1 Co and 1 Si", "SiH3SiH2SiH2*": "Si to 1 Co"}, "along_the_path": {"before": {"eV_against_the_top_on_the_structures_mesh": -0.5, "parting_Si8–H9_Å": 1.58, "bonded": "H to 1 Si"}, "top": {"eV_against_the_top_on_the_structures_mesh": 0.0, "parting_Si8–H9_Å": 1.96, "bonded": "Si to 1 Si; H to 1 Si"}, "after": {"eV_against_the_top_on_the_structures_mesh": -0.7, "parting_Si8–H9_Å": 2.82, "bonded": "Si to 1 Si; H to 1 Co"}}, "at_the_top": {"bonds_to_the_slab_Å": {"Si8–Si(s)": [2.54], "H9–Si(s)": [1.64]}, "own_bonds_Å": {"Si1–H2": 1.49, "Si1–H3": 1.49, "Si1–H4": 1.49, "Si1–Si5": 2.36, "Si5–H6": 1.49, "Si5–H7": 1.49, "Si5–Si8": 2.34, "Si8–H10": 1.49, "Si8–H11": 1.49}, "bader_charge_e": -0.09, "bader_charges_e": {"Si1": 1.96, "Si5": 1.42, "Si8": 1.4}, "work_function_eV": {"the_layer_alone": 5.88, "with_it": 5.28}, "wavenumbers_cm-1": "937i 27 45 75 82 95 108 138 209 323 368 400 414 473 482 619 620 678 691 701 838 846 883 913 916 1486 2144 2153 2155 2160 2161 2178 2202", "to_the_nearest_spectators_Å": ["H10–Cl(l) 2.54", "H11–Cl(l) 2.65", "Si5–Cl(l) 3.38"], "structure_Å": "Si1 0.00 0.00 5.40; H2 -0.39 -1.44 5.45; H3 1.46 0.10 5.10; H4 -0.27 0.63 6.73; Si5 -1.21 1.10 3.70; H6 -0.70 2.49 3.54; H7 -2.68 1.09 3.98; Si8 -0.62 -0.29 1.91; H9 -1.63 0.45 0.41; H10 0.87 -0.32 1.92; H11 -1.18 -1.66 2.12; Si(s) -0.56 -0.23 -0.62; Cl(l) 3.35 -0.61 1.45; Cl(l) -2.92 -3.56 1.48; Cl(l) -2.95 3.01 1.52"}}, "notes": ["On the clean face, the saddle's mode hardly changes the reacting Si–H distance, so it's mainly another motion, such as a turn, a slide or an approach to the slab.", "In RPBE the reactant lies above the free molecule at this structure, so barriers and rates from that state mean little there."], "doubts": ["Some of these results are doubtful; see the notes after them."], "notes_on_the_results": {"doubts": ["Si3H8*, with the layer, moves an atom of the slab by about 1.46 Å, so it doesn't simply lie on the face as that was cut.", "H*, with the layer, moves an atom of the slab by about 1.57 Å, so it doesn't simply lie on the face as that was cut.", "SiH3SiH2SiH2*, with the layer, moves an atom of the slab by about 1.15 Å, so it doesn't simply lie on the face as that was cut.", "SiH3SiH2SiH2* on the clean face has a pose 0.38 eV lower in rev-vdW-DF2 that counts as broken, though its Si–H distance is only 2.06 Å, so its energy depends on where a bond is taken to end.", "In rev-vdW-DF2 2 of 4 starts of SiH3SiH2SiH2* on the clean face didn't stay as they were. The lowest of those became SiH3SiHSiH2* + H*, 0.38 eV below the given state, which may be short-lived.", "The top, with the layer, moves an atom of the slab by about 1.43 Å, so it doesn't simply lie on the face as that was cut."]}, "run_times": ["a search for a fragment's layers with the learned potential PET-MAD (126 atoms): 2,509 s on 16 vCPUs (AMD EPYC).", "anneals by molecular dynamics, and relaxations with a learned potential, and not DFT (118 atoms): 99 s on one shared H100.", "relaxations with a learned potential, and not DFT (118 atoms): 2 s on one shared H100.", "rev-vdW-DF2 relaxation of a slab in our DFT code, 5 runs (118 atoms): 54 to 116 s each on 16 vCPUs (AMD EPYC).", "rev-vdW-DF2 single point on a slab in our DFT code, with a search for lower electronic states, 4 runs (118 to 129 atoms): 38 to 570 s each on 16 vCPUs (AMD EPYC, Intel Xeon).", "a search for a fragment's poses with the learned potential PET-MAD (119 atoms): 894 s on 16 vCPUs (AMD EPYC).", "a search for a step's saddles with the learned potential PET-MAD, 2 runs (119 to 129 atoms): 3,841 to 6,175 s each on 16 vCPUs (AMD EPYC, Intel Xeon).", "a search for a fragment's poses among spectators with the learned potential PET-MAD (129 atoms): 1,280 s on 16 vCPUs (Intel Xeon).", "rev-vdW-DF2 search for a saddle and its ends in our DFT code, with the learned potential PET-MAD choosing the steps (129 atoms): 2,083 s on 16 vCPUs (Intel Xeon).", "r²SCAN+rVV10 single point on a slab in our DFT code, with a search for lower electronic states, 2 runs (118 to 129 atoms): 178 to 235 s each on 16 vCPUs (AMD EPYC).", "optB88-vdW single point on a slab in our DFT code, with a search for lower electronic states, 2 runs (118 to 129 atoms): 89 to 144 s each on 16 vCPUs (AMD EPYC, Intel Xeon).", "RPBE single point on a slab in our DFT code, with a search for lower electronic states, 2 runs (118 to 129 atoms): 58 to 73 s each on 16 vCPUs (AMD EPYC, Intel Xeon).", "rev-vdW-DF2 force constants of an adsorbate by finite differences in our DFT code, 2 runs (129 atoms): 1,051 to 1,094 s each on 16 vCPUs (Intel Xeon)."]}